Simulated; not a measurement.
{"formula": "Ca2In5Sn", "space_group": "Pbam", "property": "optical response and colour of a metal", "method": {"name": "r²SCAN", "program": "dft", "known_error": "In our tests on 21 metals, its reflectance near 633 nm missed the measured one by 4 percentage points in the median, but by 19 to 28 in copper, TiN and AuAl₂, and in an earlier test by 38 in VN."}, "notes": ["The spectrum is that of independent particles, without local fields or spin–orbit coupling. The free electrons' damping isn't calculated, but taken as 0.1 eV. The transitions between bands are smeared by 0.1 eV, and their lifetimes, which would smooth peaks and dips, are left out.", "A reflectance is a flat surface's at normal incidence, and the colour is that of its mirror reflection in daylight. They and ε are means over polarisations. The film is free-standing and has that mean ε, and the sunlight is AM1.5G. The sphere is far smaller than the wavelength, and a value for a range is a mean over photon energy.", "The lowest plasmon is taken as the first energy at which ε₁ rises through zero with an ε₂ under 2, or under 5 if that zero is sharp. The strongest peak of energy loss can lie far higher. Over 8 eV ε₁ often grazes zero, so the plasmon can be many eV wide, and another zero could have counted. Its energy hasn't been tested against measurement.", "The remaining notes are on the crystal's structure and ground state.", "r²SCAN puts grey tin, the reference for Sn, about 0.1 eV per atom too far below white tin, the metal (against the real difference in Mehl et al., arXiv:2010.07168). So a metal's formation energy can be about 0.1 eV too high for each Sn atom, as our fit to measured intermetallics also finds, with a wide scatter. That changes its energy above the hull only where elemental Sn is a competing phase."], "structure": {"cell": {"a": 6.642, "b": 13.363, "c": 4.668}, "sites": [["Ca", "4g", 0.2395, 0.3783, 0], ["In", "2b", 0, 0, 0.5], ["In", "4g", 0.2383, 0.1287, 0], ["In", "4h", 0.0106, 0.7506, 0.5], ["Sn", "2d", 0, 0.5, 0.5]], "relaxed_in": "r²SCAN", "starting_structure": "a calculated one from the Alexandria database"}, "values": {"unscreened_plasma_energy_of_free_electrons_eV": 6.52, "least_unscreened_plasma_energy_over_polarisations_eV": 6.41, "polarisation_of_plasmon_and_onset": "none, as they are those of the mean ε", "lowest_plasmon_eV": 11.74, "interband_onset_eV": null, "reflectance_percent": {"450 nm": 80, "550 nm": 82, "633 nm": 82, "650 nm": 82}, "permittivity_at_633_nm": {"ε1": -26, "ε2": 16}, "interband_ε2": {"0.5 eV": 85, "0.75 eV": 44, "1 eV": 61, "1.25 eV": 42, "1.5 eV": 27, "2 eV": 15, "3 eV": 5.1, "5 eV": 5.0}, "plasmonic_quality_−ε1/ε2_at_633_nm": 1.6, "colour_CIELAB": {"L*": 92, "a*": 0, "b*": 1, "C*": 1}, "sunlight_absorbed_by_an_opaque_piece_percent": 17, "daylight_through_a_10_nm_film_percent": 22, "width_of_hyperbolic_range_eV": 0.0, "absorption_of_a_small_sphere_in_water_um2_per_um3": {"400 to 700 nm": 10, "700 to 1350 nm": 1.9}, "mean_interband_ε2_from_800_to_2500_nm": 48}, "ground_state": {"method": "r²SCAN", "program": "dft", "energy_above_hull_meV_per_atom": 35, "magnetic_order": "none"}, "notes_on_the_results": {"notes": ["The free electrons' plasma energy is 6.52 eV (6.5 along a, 6.6 along b and 6.4 along c). With the transitions between bands, the lowest plasmon lies at 11.74 eV, where the mean ε₁ rises through zero and ε₂, with the free electrons' part, is 0.15.", "The mean ε₂ of the transitions between bands is already over 1 at 0.3 eV, the lowest energy that is looked at, so no onset is given. A clear window, in which it stays under 1 just above the plasmon, is looked for only where the plasmon lies under 5 eV.", "The absorption of a small sphere of it in water has no strong, clear peak between 0.5 and 5 eV, but rises to 106 μm² per μm³ by 5 eV. The sphere's plasmon needs ε₁ near −3.5 and a small ε₂."]}, "run_times": {"this_property": ["r²SCAN single point with independent-particle optics (16 atoms, 140 k-points, 70-point k-mesh for the optics, 236 bands, k·p interpolation between the k-points): 5.2 min on 4 vCPUs (AMD EPYC)."]}}